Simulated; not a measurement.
{"formula": "CrPd5As", "space_group": "P4/mmm", "property": "core-level shift in X-ray photoemission", "of": {"line": "Cr 2p", "reference": "chromium, in space group 229"}, "method": {"name": "r²SCAN without spin–orbit coupling, with a core electron lifted to the Fermi level on one atom in a supercell of 56 atoms, and the valence electrons relaxed (ΔSCF). Our own script subtracts the reference crystal's result", "program": "VASP 6.6.1", "known_error": "Our only tests on magnets were ten lines of Fe, Co, Ni, NiO, Co₃Sn₂S₂, CuBi₂O₄ and VN (to which r²SCAN gives moments), of which divalent Cu's lay 1.5 eV below the measured one, and the others from 0.7 below to 0.4 above, while in ionic oxides without moments most lines were about 1 eV too high."}, "notes": ["A positive shift is a higher binding energy than the reference's. The initial-state part is from the level's depth in the ground state, and the screening part is positive where the hole is screened less well than in the reference. Satellites, vibrations and surfaces are left out.", "The level's depth is from the crystal's own cell, and the screening part from two runs of the supercell with the same settings, with the hole and without. There the hole's atom is a species of its own, and the others may have softer PAW files.", "The reference was calculated at its measured structure.", "The remaining notes are on the crystal's structure and ground state.", "r²SCAN can give a metal moments that are too large, or that the real one lacks, and can choose the wrong order."], "structure": {"cell": {"a": 3.954, "c": 6.969}, "sites": [["Cr", "1a", 0, 0, 0], ["Pd", "1c", 0.5, 0.5, 0], ["Pd", "4i", 0, 0.5, 0.282], ["As", "1d", 0.5, 0.5, 0.5]], "relaxed_in": "r²SCAN", "starting_structure": "a calculated one from the Open Quantum Materials Database"}, "values": {"binding_energy_from_the_fermi_level_eV": 574.8, "binding_energy_shift_eV": 0.54, "initial_state_part_eV": -1.78, "screening_part_eV": 2.32, "counted_from": "the Fermi level", "reference_counted_from": "the Fermi level"}, "ground_state": {"method": "r²SCAN", "program": "our DFT code", "energy_above_hull_meV_per_atom": 0, "magnetic_order": "antiferromagnetic"}, "notes_on_the_results": {"notes": ["The spins were started in the crystal's antiferromagnetic order. The reference, chromium, is calculated with no moments allowed, so any shift includes what the moments themselves do. The calculated moment on Cr, if it is real, would split the line into a multiplet. That is left out, since the level is averaged over both spins, so a spectrum's tallest peak may lie elsewhere. The hole changes its atom's valence moment from 3.5 to 1.7 μB. A real line then has satellites, and this is the energy of its best screened part."]}, "run_times": {"this_property": ["VASP, r²SCAN ground state with its core levels, 2 runs: 15 s (1 atom, 26×26×26 k-mesh) and 10 min (14 atoms, 392 k-points, spin-polarised) on 16 vCPUs.", "VASP, r²SCAN ΔSCF core-level binding energy from a ground state and a core-hole run, 2 runs: 8.5 min (32 atoms, 4×4×4 k-mesh) and 73 min (56 atoms, 36 k-points, spin-polarised) on 16 vCPUs (AMD EPYC).", "Together these used 25 vCPU-hours.", "Its runs, timed or not, include those on its reference."]}}